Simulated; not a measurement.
{"material": "amorphous Lu₀.₈Si₀.₂O₀.₉₇N₀.₄₂ on GaN", "family": "amorphous insulators on GaN and silicon carbide", "design": {"channel": "GaN", "host": "Lu", "guest": "Si", "share": 0.2, "nitrogen": 0.3}, "what": "band alignment of amorphous Lu₀.₈Si₀.₂O₀.₉₇N₀.₄₂ on GaN(0001)", "method": "The line-up is the mean of 10 stacks in r²SCAN, and the insulator's edges are the median of 6 vibrating cells in dielectric-dependent PBE0. All were quenched with the learned potential PET-MAD. The channel's edges are HSE06's, with spin–orbit coupling. The code is our DFT code, but for the channel's lattice and spin–orbit shift and the permittivity, which are VASP's. The interfaces are abrupt, with no interlayer. A stack has a gap if r²SCAN gives it over 0.3 eV at its one k-point. The others are averaged in, and the barriers are unsound if they are the majority. The optical permittivity is from r²SCAN in VASP.", "check_against_measurements": {"summary": "Barriers for holes were compared with 18 photoemission values from three groups, mostly of simple oxides on GaN. A change of insulator within one group's values was 0.63 eV off, against 1.03 eV for predicting no change, but among the metal oxides alone it was hardly better than predicting no change. Barriers for electrons failed the same check (1.6 eV off, no better than no change), and oxynitrides, the interface's own dipole and the other properties are unchecked.", "properties": {"barrier for holes": {"bar": "missed, with an error in a change of 0.63 eV, where 0.5 was allowed and predicting no change gives 1.03", "least_change_taken_as_resolved": "0.65 eV"}}, "failed": {"barrier for electrons": "an error in a change of 1.63 eV, against a bar of 0.50 and 1.60 for predicting no change"}}, "known_limit": "Against 12 measured cases on GaN and SiC, ten of this method's conduction edges were within about 0.8 eV, as often high as low. MgO's was about 3 eV too low, and that of an oxide of Al and Ti 1.5 eV too high. So a change in the barrier for electrons between insulators was no better than predicting none.", "caveats": ["By our own rule, a cell is partly crystallised if its cations' strongest Bragg peak is over half a perfect crystal's. Glassy ones have 0.15 to 0.4 of it, and some lie between.", "The hybrid's gaps of these glasses can miss those of real films by about 2 eV either way. Silica's is 9.9 eV against a measured 8.9 (Afanas'ev and Stesmans, 2000), and MgO's barriers on GaN are 2.3 eV for holes and 0.1 for electrons, against a measured 1.2 and 2.8 (Supardan and colleagues, 2019)."], "percent_of_stacks_with_a_gap": 90.0, "channel_gap_ev": 3.154, "values": {"electron_barrier_ev": 1.354, "hole_barrier_ev": -0.315, "insulator_gap_ev": 4.193, "density_g_cm3": 8.391, "optical_permittivity": 4.09}, "standard_errors_of_sampling": {"electron_barrier_ev": 0.181, "hole_barrier_ev": 0.195, "insulator_gap_ev": 0.107, "density_g_cm3": 0.052, "optical_permittivity": 0.015}, "partly_crystallised_but_counted_with_the_rest": {"stacks": "0 of 10", "cells_of_the_glass": "0 of 6"}, "definitions": "The barrier for holes is the channel's valence edge less the insulator's, and that for electrons is the insulator's conduction edge less the channel's. By our own rule, the glass's valence edge passes over one filled level for every 20 anions, which in oxides usually puts it 0.2 to 0.7 eV under the highest, and with nitrogen can put it further. Its conduction edge passes over up to as many empty levels that are spread over fewer than ten atoms.", "run_times": ["r²SCAN and HSE06 on the channel's crystal in our DFT code (4 atoms): 11 s on 16 vCPUs (Intel Xeon).", "melt, quench and vibrations of the glass with PET-MAD, 6 runs (105 atoms): 986 to 1,504 s each on 4 vCPUs (Intel Xeon).", "r²SCAN relaxation of the glass in our DFT code, 6 runs (105 atoms): 162 to 919 s each on 16 vCPUs (AMD EPYC, Intel Xeon).", "levels of the glass in our DFT code, once with HSE06 and twice with dielectric-dependent PBE0, 6 runs (105 atoms): 546 to 1,003 s each on 16 vCPUs (AMD EPYC, Intel Xeon).", "melt and quench of the insulator on the channel with PET-MAD, 10 runs (288 atoms): 744 to 1,482 s each on 16 vCPUs (AMD EPYC, Intel Xeon).", "r²SCAN relaxation of the stack in our DFT code, 10 runs (378 atoms): 532 to 1,334 s each on 16 vCPUs (AMD EPYC, Intel Xeon)."]}